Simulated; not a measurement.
{"material": "amorphous Si₆₈B₂₀Zr₁₂ oxide", "family": "silicate glasses and oxynitrides", "design": {"base": "Si", "second": "B", "second_percent": 20, "third": "Zr", "third_percent": 12, "fourth": null, "fourth_percent": 0, "nitrogen": 0}, "nominal_atomic_percent": {"B": 6.9, "O": 65.52, "Si": 23.45, "Zr": 4.14}, "method": "One cell of this glass, which learned potentials quenched from the melt and DFT then relaxed. One cell's values scatter about the glass's. Springs kept the hot anions from pairing. So fast a quench leaves more disorder than a real glass has, and the composition may really crystallise or unmix. VASP then calculated the cells in r²SCAN+rVV10 at one k-point, without spin. A cell counts as relaxed if no force is over 0.15 eV/Å. A learned potential proposes how the ions follow a strain or a field, and directions in which it slides are pinned. That can leave one cell's modulus a fifth too high. The moduli are Voigt's averages, an upper bound. Neighbours are counted within 1.32 times the cation's usual distance to its three nearest anions, and their means are over the cations. The mean bond length averages each kind of bond's median. The formation energy is from the elements' crystals and molecules, whose runs had their own cutoff and k-meshes, with no correction. The electrons' responses are plain r²SCAN's. The spectrum is of independent electrons on a finer mesh, with the empty bands raised by HSE06's shift. Tauc's line is fitted where α is 30,000 to 100,000 per cm, and no gap is given where it ends well below the cells' lowest transitions. The index is at 633 nm, from ε∞ in a finite field, with that spectrum's dispersion.", "check_against_measurements": {"summary": "Against measurements on dense films and bulk glasses of oxides and oxynitrides, this method's mean error, and its root-mean-square error in a change, were: density 1% low and 5% (45 cases); Young's modulus 18% low and 21% (29 cases); index 1% high and 3% (34 cases); dielectric constant κ 3% low and 37% (76 cases); Tauc gap 13% low and 23% (31 cases, and 1 with no value). Over amorphous materials of all sorts, they were 1% high and 2% for 50 bond lengths, and 1% high and 13% for 53 coordination numbers. No formation energy or thermal conductivity was compared.", "properties": {"density": {"bar": "met", "least_change_taken_as_resolved": "12%"}, "Young's modulus": {"bar": "missed, with an error in a change of 21% (23% among films), against a bar of 11% and 64% for predicting no change", "least_change_taken_as_resolved": "26%"}, "refractive index": {"bar": "missed, with an error in a change of 4.1% among films, against a bar of 3.5% and 19% for predicting no change", "least_change_taken_as_resolved": "7%"}, "dielectric constant κ": {"bar": "missed, with an error in a change of 37% (45% among films), against a bar of 15% and 90% for predicting no change", "least_change_taken_as_resolved": "57%"}, "Tauc gap": {"bar": "missed, with an error in a change of 23%, against a bar of 9% and 39% for predicting no change", "least_change_taken_as_resolved": "26%"}, "mean bond length": {"bar": "missed, with an error in a change of 2.7% among films, against a bar of 2% and 22% for predicting no change", "least_change_taken_as_resolved": "4%"}, "mean coordination number": {"bar": "missed, with an error in a change of 13% (15% among films), against a bar of 10% and 69% for predicting no change", "least_change_taken_as_resolved": "17%"}}}, "atoms_in_the_cell": {"B": 6, "O": 65, "Si": 24, "Zr": 4}, "density_g_per_cm3": 2.583, "youngs_modulus_gpa": 63.767, "mean_coordination": 4.0, "mean_bond_length_angstrom": 1.65, "formation_energy_ev_per_atom": -2.97, "bulk_modulus_gpa": 38.575, "shear_modulus_gpa": 26.038, "failures": [], "structure_from_the_learned_potential": {"cubic_cell_side_angstrom": 11.142, "positions_angstrom": {"B": [[1.915, 1.843, 0.69], [9.149, 8.215, 4.747], [3.856, 10.385, 6.431], [1.928, 6.67, 8.533], [6.991, 8.823, 3.797], [0.736, 4.694, 9.33]], "O": [[1.512, 5.94, 9.588], [2.969, 1.69, 10.906], [5.896, 0.964, 9.219], [1.019, 7.503, 7.821], [4.537, 10.074, 10.768], [6.223, 3.277, 3.531], [5.916, 3.537, 7.038], [5.477, 7.633, 7.102], [8.31, 3.076, 6.074], [8.029, 6.944, 1.626], [5.769, 8.139, 1.015], [0.287, 4.291, 5.511], [1.384, 9.424, 4.283], [1.487, 3.52, 9.749], [10.116, 2.113, 1.919], [7.531, 1.855, 1.838], [0.958, 0.918, 0.621], [4.19, 10.438, 5.106], [0.406, 2.092, 7.156], [9.753, 6.029, 7.765], [5.51, 5.791, 3.88], [8.07, 9.067, 0.01], [7.511, 0.774, 7.099], [10.08, 8.434, 3.784], [7.448, 9.292, 2.6], [3.959, 0.34, 7.261], [8.178, 3.866, 8.54], [5.723, 8.386, 4.004], [4.219, 1.863, 4.902], [8.82, 2.865, 10.855], [3.235, 7.859, 0.311], [0.819, 6.941, 4.735], [0.081, 10.572, 7.144], [8.12, 5.364, 10.671], [6.242, 5.008, 1.465], [6.332, 9.854, 8.198], [7.892, 8.732, 4.827], [8.687, 4.323, 1.885], [2.234, 10.424, 9.257], [5.404, 0.697, 2.968], [2.793, 0.285, 3.158], [8.378, 11.036, 9.449], [10.406, 9.409, 9.839], [3.714, 4.171, 11.027], [0.778, 4.658, 7.82], [7.78, 7.724, 8.157], [3.8, 2.491, 8.803], [5.393, 7.858, 9.664], [1.161, 0.747, 5.115], [3.374, 9.199, 6.977], [1.135, 7.9, 2.185], [2.639, 3.437, 6.476], [3.995, 4.14, 2.519], [7.483, 5.563, 6.579], [7.444, 1.16, 4.468], [3.739, 7.1, 5.343], [0.118, 11.072, 2.814], [9.4, 7.356, 5.829], [9.691, 10.999, 0.652], [2.142, 5.656, 1.413], [9.72, 0.893, 5.622], [3.625, 7.337, 2.807], [1.92, 2.978, 1.446], [10.548, 4.602, 9.84], [3.196, 6.709, 7.99]], "Si": [[10.752, 0.701, 1.501], [0.036, 0.783, 6.28], [4.663, 7.164, 4.012], [8.774, 2.788, 1.33], [9.147, 10.124, 10.547], [7.775, 5.432, 1.107], [4.165, 0.543, 4.016], [5.521, 4.55, 2.846], [8.477, 6.702, 7.131], [3.0, 3.149, 10.007], [7.346, 8.376, 1.268], [2.522, 7.214, 1.644], [8.24, 1.48, 5.834], [1.374, 10.961, 3.811], [7.069, 0.134, 8.529], [0.576, 8.135, 3.713], [6.648, 1.745, 3.189], [6.262, 8.262, 8.356], [9.0, 4.201, 9.901], [1.056, 3.499, 6.688], [2.936, 4.266, 1.328], [7.452, 4.008, 7.096], [4.69, 8.494, 11.007], [3.895, 7.644, 6.843]], "Zr": [[0.062, 6.09, 6.37], [4.297, 2.457, 6.773], [3.961, 0.325, 9.494], [0.754, 9.452, 8.568]]}}, "structure_relaxed_by_dft": {"cubic_cell_side_angstrom": 11.129, "positions_angstrom": {"B": [[1.909, 1.834, 0.693], [9.143, 8.252, 4.759], [3.865, 10.381, 6.436], [1.947, 6.636, 8.521], [6.983, 8.832, 3.788], [0.738, 4.69, 9.327]], "O": [[1.536, 5.929, 9.588], [2.968, 1.688, 10.896], [5.901, 0.995, 9.232], [1.034, 7.475, 7.805], [4.548, 10.069, 10.776], [6.215, 3.257, 3.518], [5.905, 3.556, 7.031], [5.482, 7.638, 7.078], [8.286, 3.072, 6.042], [8.027, 6.932, 1.633], [5.768, 8.108, 1.007], [0.224, 4.274, 5.512], [1.399, 9.411, 4.309], [1.477, 3.506, 9.746], [10.099, 2.093, 1.935], [7.52, 1.84, 1.814], [0.946, 0.913, 0.615], [4.199, 10.419, 5.108], [0.39, 2.081, 7.166], [9.749, 6.04, 7.773], [5.506, 5.777, 3.893], [8.058, 9.043, 11.116], [7.46, 0.783, 7.076], [10.08, 8.469, 3.803], [7.444, 9.29, 2.585], [3.968, 0.356, 7.262], [8.179, 3.859, 8.514], [5.72, 8.375, 3.989], [4.238, 1.85, 4.894], [8.832, 2.855, 10.835], [3.219, 7.854, 0.305], [0.825, 6.917, 4.711], [0.114, 10.536, 7.128], [8.102, 5.349, 10.657], [6.228, 5.005, 1.468], [6.291, 9.861, 8.203], [7.879, 8.759, 4.83], [8.676, 4.307, 1.883], [2.254, 10.413, 9.264], [5.399, 0.675, 2.948], [2.793, 0.278, 3.156], [8.378, 11.013, 9.411], [10.41, 9.395, 9.82], [3.699, 4.172, 11.029], [0.798, 4.662, 7.808], [7.768, 7.737, 8.168], [3.79, 2.501, 8.786], [5.359, 7.849, 9.642], [1.147, 0.758, 5.104], [3.383, 9.193, 6.992], [1.132, 7.922, 2.181], [2.613, 3.423, 6.435], [3.981, 4.141, 2.53], [7.493, 5.574, 6.566], [7.439, 1.136, 4.444], [3.727, 7.106, 5.328], [0.125, 11.034, 2.805], [9.395, 7.391, 5.845], [9.669, 10.979, 0.643], [2.116, 5.652, 1.418], [9.693, 0.865, 5.644], [3.625, 7.321, 2.79], [1.915, 2.96, 1.463], [10.535, 4.615, 9.827], [3.21, 6.68, 7.965]], "Si": [[10.734, 0.681, 1.501], [0.032, 0.773, 6.281], [4.659, 7.156, 4.0], [8.769, 2.773, 1.323], [9.137, 10.102, 10.519], [7.764, 5.422, 1.109], [4.169, 0.526, 4.007], [5.51, 4.54, 2.851], [8.473, 6.721, 7.137], [2.997, 3.15, 9.999], [7.343, 8.362, 1.26], [2.506, 7.208, 1.639], [8.216, 1.473, 5.817], [1.376, 10.944, 3.813], [7.052, 0.149, 8.518], [0.581, 8.137, 3.714], [6.64, 1.726, 3.168], [6.243, 8.265, 8.349], [8.993, 4.196, 9.881], [1.031, 3.489, 6.676], [2.916, 4.264, 1.345], [7.448, 4.015, 7.074], [4.68, 8.482, 11.001], [3.896, 7.636, 6.828]], "Zr": [[0.053, 6.088, 6.352], [4.286, 2.473, 6.758], [3.974, 0.333, 9.5], [0.785, 9.423, 8.561]]}}, "run_times": ["melt and quench on the learned potential PET-MAD-S 1.6 (with VASP's single points, to correct its pressure), 6 runs (96 to 101 atoms): 5,533 to 7,854 s each on 4 vCPUs (AMD EPYC).", "r²SCAN+rVV10 relaxation in VASP, 6 runs (96 to 101 atoms): 275 to 1,047 s each on 16 vCPUs (AMD EPYC, Intel Xeon).", "r²SCAN response to a field in VASP, 4 runs (96 to 101 atoms): 744 to 2,463 s each on 16 vCPUs (AMD EPYC, Intel Xeon).", "r²SCAN response to a field in VASP (again, by damped steps, as the Born charges had missed their sum rule), 3 runs (96 to 101 atoms): 1,259 to 2,953 s each on 16 vCPUs (AMD EPYC).", "r²SCAN+rVV10 force constants in VASP, 4 runs (96 to 101 atoms): 366 to 901 s each on 16 vCPUs (AMD EPYC, Intel Xeon).", "r²SCAN+rVV10 elastic constants in VASP, 6 runs (96 to 101 atoms): 624 to 1,727 s each on 16 vCPUs (AMD EPYC, Intel Xeon).", "HSE06 levels in VASP, 4 runs (96 to 101 atoms): 109 to 240 s each on 16 vCPUs (AMD EPYC, Intel Xeon).", "r²SCAN optical spectrum in VASP, 4 runs (96 to 101 atoms): 555 to 709 s each on 16 vCPUs (AMD EPYC, Intel Xeon)."]}